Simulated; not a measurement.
{"formula": "CsNaTiO3", "space_group": "Cmcm", "property": "orbital make-up of the electronic states", "method": {"name": "r²SCAN, with Löwdin's projections of the states", "program": "our DFT code", "known_error": "In our tests on 61 crystals, our DFT code and VASP agreed within 0.05 eV on a centre and 1 point on a share nine times in ten, but another choice of orbitals often changes a share by 10 to 60% of itself, and typically moves a centre by 0.1 eV, or by 0.3 for an early metal's d and 0.7 for a metal's p."}, "notes": ["Our DFT code projects the states on free atoms' orbitals, made orthogonal by Löwdin's method, and our own script averages over energy, so counts and shares are approximate.", "A shell's centre is the mean energy of the middle 80% of its filled states, over all its element's atoms, and its marks are the means around their 10% and 90% points. Its count includes its share of the bonds, so a formally empty shell has one too.", "What a shell has below the lowest energy that is counted, as in the 2s bands of N, O and F, is left out, so its count can be short.", "Energies are from the valence-band top, and states are counted down to −12 eV, or −17 for Cs 5p. A shell may have gaps between its marks, so its centre is a mean and needn't be a level. Weight in a distant band can pull a mark far out, and the centre too.", "The shares of the highest filled and the lowest empty state are means over any states that are degenerate with them. Those within 0.3 eV can differ, since a flatter band nearby can outweigh that state.", "The rest of the states lies in shells that aren't named, such as most elements' outer s, or in no orbital, as between the atoms. Most metals' empty p shells aren't projected on, so their neighbours' counts and shares take in part of that weight.", "The empty d shell of Cs isn't projected on, so the other atoms' shares take in part of that weight.", "These states are calculated without spin–orbit coupling, which would split Cs 5p.", "The remaining notes are on the crystal's structure and ground state.", "In a wide-gap oxide of Ti, V, Nb, Ta, Mo or W, the gap in r²SCAN is typically 0 to 15% below the measured edge of absorption, by our tests."], "values": {"filled_shells": {"Cs 5p": {"electrons_per_atom": 5.9, "centre_eV": -6.8, "lower_mark_eV": -7.1, "upper_mark_eV": -5.6}, "Ti 3d": {"electrons_per_atom": 2.1, "centre_eV": -2.24, "lower_mark_eV": -3.1, "upper_mark_eV": -1.2}, "O 2p": {"electrons_per_atom": 5.0, "centre_eV": -1.51, "lower_mark_eV": -2.8, "upper_mark_eV": -0.3}}, "shares_within_0.3_eV_of_the_valence_band_top_percent": {"O 2p": 96, "Ti 3d": 1, "the rest": 3}, "shares_within_0.3_eV_of_the_conduction_band_bottom_percent": {"Ti 3d": 81, "O 2p": 13, "the rest": 6}, "shares_of_the_highest_filled_state_percent": {"O 2p": 95, "the rest": 5}, "shares_of_the_lowest_empty_state_percent": {"Ti 3d": 80, "O 2p": 9, "the rest": 11}}, "structure": {"cell": {"a": 6.007, "b": 11.207, "c": 5.627}, "sites": [["Cs", "4c", 0, 0.2317, 0.25], ["Na", "4c", 0, 0.9265, 0.25], ["Ti", "4c", 0, 0.5484, 0.25], ["O", "4c", 0, 0.7045, 0.25], ["O", "8e", 0.2885, 0, 0]], "relaxed_in": "r²SCAN", "starting_structure": "a calculated one from the Materials Project"}, "ground_state": {"method": "r²SCAN", "program": "our DFT code", "energy_above_hull_meV_per_atom": 0, "magnetic_order": "none"}, "notes_on_the_results": {"notes": ["The highest energy at which Cs 5p holds most of the states is −6.25 eV, and the next band begins 2.85 eV above that."]}, "run_times": {"this_property": ["Our DFT code, r²SCAN single point with density of states (12 atoms, 5×5×5 k-mesh, 1,210-point k-mesh for the density of states): 17 s on 16 vCPUs (AMD EPYC)."]}}